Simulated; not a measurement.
{"film": "amorphous In–Zn oxide (In:Zn = 1:2)", "defect": "one H in an oxygen vacancy", "method": "Plane-wave PAW DFT in VASP 6.6.1, with the potentials In_d, Ga_d_GW, Zn, O and H, at 450 eV, in a periodic amorphous cell of about 72 metal atoms, made self-consistent at the one k-point (¼, ¼, ¼). Each run begins with a rough one in PBEsol, which in a charged cell gives a BRMIX warning, as it starts from neutral atoms. Every run is a single point at a structure that r²SCAN relaxed in our DFT code, in a cell that a learned potential had quenched. A defect's structure is a minimum from a search about one site. It needn't be the lowest there, nor its charge the stable one. The cell has one defect for about 100 O, and a uniform background cancels any charge. Its O are matched to the perfect film's by the least movement, which also names any vacant site, and a distance from the defect is from the nearest of that site and its H. r²SCAN and LAK are meta-GGAs, and HSE06 is a screened hybrid. A quadrupole coupling, as NMR sees it, is C_Q = eQV_zz/h, where V_zz is the largest principal value in size of the electric field gradient at the nucleus, with the atoms at rest and no spin. η is that tensor's asymmetry, from 0 to 1, and near 1 the sign of C_Q means little. Q is 2.85783 for ²H, −25.58 for ¹⁷O, 772 for ¹¹⁵In, 107 for ⁷¹Ga and 122 for ⁶⁷Zn, in mb (Pyykkö, Mol. Phys. 116, 1328, 2018), the last good to 8%. The cores are frozen, so their polarisation is left out. The atoms described are any H, any hydroxyl's O, the nearest metal to any H on metal and, where electrons are trapped, the nearby metal or pair of metals whose spheres gain most s electrons in r²SCAN. Beside an H, those must also match the metals that hold the electrons in our DFT code. If that leaves no O or no metal, the most changed one is added, which is that within 4 Å whose 1s level the defect moves most, up or down. In, Ga and Zn count as bonded to O within 2.65, 2.35 and 2.5 Å, and to H within 2.45, 2.2 and 2.25, and H to O within 1.3.", "film's_making": "The film is modelled by 7 cubic, periodic and stoichiometric cells of 156 atoms, with no surface and no hydrogen of their own. A learned potential cooled each from a melt, at 10 K/ps from 1,900 to 700 K, at no pressure. 1 more of this film's cells was dropped for beginning to crystallise. r²SCAN relaxed the cells to zero pressure, though a cube keeps a shear stress of about 1 GPa, and aged them: it put a vacancy (neutral, and +2) or a proton at each O, or a hydride beside each metal atom, relaxed, undid that and relaxed again, and kept any form that was over 0.04 eV lower with no O–O or metal–metal bond. A wider search can still find lower ones. A sputtered or ALD film isn't made so, and its structure may differ.", "known_errors": "Against PySCF's r²SCAN with all electrons in 11 small molecules, the gradients at In, Ga and Zn were on average 10 to 12% too small with the usual potentials, and 2 to 4% with semicore ones, which free the next s and p shells. With either they were about 4% too small at O, and 3% too large at H. In four cells of amorphous InGaZnO₄, semicore potentials raised In's by 10%, Ga's by 9% and Zn's by 4%. No value here is corrected for that. In five defects' cells with the usual potentials, a cutoff of 600 eV or four k-points moved an element's in r²SCAN by under 1% on average. No larger cell was tried, and no second code has repeated a film.", "lab_check": "Against seven measured couplings of Zn, Ga and O in crystalline oxides and hydroxides, r²SCAN's median miss was 20%, which misses our bar of 15%, LAK's 20% and HSE06's 18%. r²SCAN's were 20 to 26% too small at three Ga, 43% at the one Zn, and up to 17% too large at three O. With semicore potentials, which we tried afterwards, its median miss was 18%. We found none at In or H, or in a film.", "series": "Quadrupole couplings: single H atoms in oxygen vacancies in amorphous In–Zn oxide (In:Zn = 1:2)", "cell": {"name": "cell 5, site 127", "atoms_with_no_defect": "In24 Zn48 O84", "side_Å": 12.48, "film's_density_g/cm³": 6.17}, "charge": "+1", "hydrogen_is": "H on metal", "metals_about_the_vacant_site_in_the_perfect_film": "Zn4", "atoms_within_4_Å_of_the_defect_or_described_below,_by_their_numbers_in_this_cell,_xyz_in_Å": "the vacant site: 0.02 -0.22 -0.08; H 155: 0.00 0.00 0.00; Zn 69: 1.18 1.37 -0.08; Zn 28: -1.12 0.59 -1.32; Zn 34: -0.70 -0.68 1.58; Zn 67: 0.30 -2.15 -1.57; O 129: -1.31 -1.21 -2.08; O 97: -0.56 1.07 2.43; O 91: 2.16 -1.45 -1.58; O 143: 0.06 2.90 0.26; O 102: -2.47 1.62 -0.51; O 151: 2.37 1.31 1.51; O 110: 0.16 -2.34 2.25; O 123: 2.32 1.56 -1.64; O 94: -0.60 1.40 -3.05; Zn 61: 3.18 -0.44 1.35; In 10: -1.77 2.60 1.48; O 106: -2.50 -1.51 2.07; O 93: 0.72 -3.70 -0.41; Zn 57: 1.11 2.10 2.85; Zn 66: 3.64 0.06 -1.56; O 107: 3.00 -2.35 1.39", "nuclei": [{"nucleus": "²H of atom 155", "is": "an H on metal", "neighbours_(and_how_many_O_each_metal_has)": "Zn at 1.81 Å (3 O), Zn at 1.83 Å (3 O), Zn at 1.86 Å (3 O); nearest O at 2.71 and 2.74 Å", "C_Q_MHz": {"r²SCAN": -0.03, "LAK": -0.031, "HSE06": -0.033}, "η": {"r²SCAN": 0.54, "LAK": 0.52, "HSE06": 0.56}}, {"nucleus": "¹⁷O of atom 129", "is": "the most changed O within 4 Å", "neighbours_(and_how_many_O_each_metal_has)": "Zn at 1.94 Å (4 O), Zn at 1.96 Å (3 O), In at 2.26 Å (5 O), In at 2.32 Å (6 O)", "from_the_defect_Å": 2.61, "in_the_perfect_film": "Zn at 1.99 Å (4 O), Zn at 2.05 Å (4 O), In at 2.26 Å (6 O), In at 2.26 Å (5 O)", "moved_from_there_Å": 0.23, "in_the_perfect_film_in_r²SCAN": {"C_Q_MHz": -1.57, "η": 0.5}, "C_Q_MHz": {"r²SCAN": -1.57, "LAK": -1.44, "HSE06": -1.61}, "η": {"r²SCAN": 0.45, "LAK": 0.36, "HSE06": 0.43}}, {"nucleus": "⁶⁷Zn of atom 69", "is": "the nearest metal to an H on metal", "neighbours": "O at 1.94, 1.94 and 1.98 Å; H at 1.81 Å; nearest metal Zn at 2.73 Å", "from_the_defect_Å": 1.81, "in_the_perfect_film": "O at 1.95, 1.96, 1.96 and 2.01 Å; nearest metal Zn at 2.86 Å", "moved_from_there_Å": 0.03, "in_the_perfect_film_in_r²SCAN": {"C_Q_MHz": 7.1, "η": 0.47}, "C_Q_MHz": {"r²SCAN": 15.4, "LAK": 15.3, "HSE06": 15.5}, "η": {"r²SCAN": 0.88, "LAK": 0.9, "HSE06": 0.9}}], "other_atoms_within_4_Å": {"columns": "the atom (and its neighbours), its distance from the defect in Å, C_Q in MHz in the perfect film in r²SCAN, the same here in r²SCAN, LAK and HSE06, and η here in r²SCAN", "rows": ["Zn 28 (3 O and 1 H, was 4 O) 1.83 26.2 -24.5 -24.6 -25.0 0.86", "Zn 34 (3 O and 1 H, was 4 O) 1.86 19.5 -20.8 -21.1 -21.5 0.79", "Zn 67 (4 O) 2.46 16.7 -18.1 -18.4 -18.9 0.71", "O 97 (In2Zn2) 2.71 2.62 2.69 2.61 2.71 0.55", "O 91 (InZn3) 2.89 2.05 2.01 1.87 2.09 0.32", "O 143 (InZn3) 2.92 -1.87 -1.69 -1.64 -1.78 0.96", "O 102 (InZn3) 3.00 -1.28 -1.21 -1.20 -1.18 0.97", "O 151 (Zn4) 3.10 2.08 2.01 -1.87 2.08 0.98", "O 110 (In2Zn2) 3.15 -2.18 -2.34 -2.17 -2.45 0.69", "O 123 (In2Zn2) 3.24 -1.72 1.74 1.67 1.82 0.96", "O 94 (In3Zn) 3.41 -1.92 -1.74 -1.61 -1.87 0.91", "Zn 61 (4 O) 3.47 -24.0 -22.5 -22.7 -23.8 0.35", "In 10 (6 O) 3.47 234 -221 -218 -234 0.94", "O 106 (InZn3) 3.55 3.23 3.35 3.17 3.56 0.77", "O 93 (InZn3) 3.56 -1.49 -1.51 -1.38 -1.56 0.83", "Zn 57 (4 O) 3.71 17.4 17.2 17.6 17.6 0.11", "Zn 66 (4 O) 3.92 16.1 16.0 16.5 16.6 0.78", "O 107 (In3Zn) 3.94 -1.96 -1.87 -1.79 -1.94 0.89"]}, "run_times": ["r²SCAN ground state, with core levels and field gradients, in VASP, 2 runs (156 atoms): 557 to 573 s each on 16 vCPUs (AMD EPYC).", "LAK ground state, with core levels and field gradients, in VASP (156 atoms): 623 s on 16 vCPUs (AMD EPYC).", "HSE06 ground state, with core levels and field gradients, in VASP (156 atoms): 2,535 s on 16 vCPUs (Intel Xeon)."]}